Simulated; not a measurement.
{"material": "amorphous SiO₂", "defect": "As in place of O", "method": "These results are calculated by density functional theory, in the hybrid HSE06 unless a key names another functional. The film is modelled by 6 periodic cells, with no surface, which were chosen from 12 for a low energy, a wide gap and few dangling bonds. First the learned potential PET-MAD-S 1.6 quenched them from the melt at about 80 K/ps, with springs to keep hot anions from pairing. r²SCAN then aged each by keeping whichever of over 100 local disturbances lowered it, and r²SCAN+rVV10 relaxed it to zero stress. Plain r²SCAN then relaxed its atoms once more. Each site is a random O atom of a cell. The film only relaxes about the defect, and isn't melted or annealed with it, so an impurity that was there during growth may be bonded otherwise. Our plane-wave PAW DFT code relaxed each charge at fixed volume and spin, first in r²SCAN (500 eV) from distorted starts and from the neighbouring charges' structures, and then in HSE06 (450 eV) from the best of those, at the k-point (¼, ¼, ¼), with Γ too for the band edges. Spin–orbit coupling and zero-point motion are left out. Charged cells have Kumagai and Oba's correction, and vertical levels that of Gake et al., both in our own code, with the film's dielectric constants from perturbation theory in r²SCAN, at Γ in one to three of its cells.", "known_error": "In our tests, mostly on vacancies, H and main-group guests in oxides and nitrides, a site's thermodynamic level in HSE06 moved by 0.05 eV in VASP at the same structures (root mean square), by 0.2 in a cell four times as large, and by 0.2 with 60% more starts, which moved a mean of six sites by 0.1. Most hardly moved, and a few by 1 eV or more. Those starts moved HSE06's vertical levels by 0.4 eV, and formation energies in both HSE06 and r²SCAN by 0.2, apart from two sites in Si₃N₄. Where we compared them, HSE06's gaps of such cells lay from about 1.5 eV under measured ones (SiO₂ and AlN) to about 1 over (Nb₂O₅), so whether a level near an edge is in a real film's gap isn't settled.", "check_against_measurements": "In HSE06, eleven vertical levels in amorphous oxides were 0.9 eV from measured absorption, photoemission and detrapping energies (root mean square), which misses our bar of 0.6, though an absorption also has the attraction that these leave out. The error in a change was 1.2 eV, against 2.1 for predicting none. HSE06's thermodynamic levels in two silicate glasses failed against redox potentials in melts: under 80% of pairs were in order, and changes were worse than predicting none. A melt compensates each charge and these cells don't, and the errors follow the defect's charge, by about 1 eV for each unit.", "warnings": ["Some of these results are doubtful; see the notes after them."], "definitions": "A level is the Fermi level at which two relaxed charges are equal in energy, whatever barrier lies between them. A vertical level keeps the atoms of its first charge, and has no attraction between electron and hole. Each method's edges are its own highest filled and lowest empty levels of the same cell with nothing added. They can be tail states, and they and the film's own traps can lie on the miscoordinated atoms that a fast quench leaves. U is the level at which a charge gains an electron less that at which it loses one. It is given only at sites where every carrier is on or beside the defect, so its mean needn't be the difference of the mean levels. A carrier counts as spread if under about half of it lies in a sphere of 15 atoms' volume. So small a cell can't hold a shallow, hydrogen-like state. A state with no unpaired electron is spin-restricted. Each method has its own state of each charge, which is the lowest that it found, except that one with a spread carrier has to be 0.7 eV lower to count, and one with a carrier trapped elsewhere 0.5 eV. Charges that weren't tried can be lower, as the film itself can trap further carriers. A bond is any contact within 0.45 Å of the covalent radii's sum that no third atom bridges at over 80°. Formation energies have the Fermi level at the method's own valence edge, and exchange atoms with black As and O₂ molecules. They leave out what the glass itself gained, where undoing the defect shows a gain. An atom's spin or share is that in its Voronoi cell.", "charges_tried": ["+1", "0", "−1"], "site": "1 of 6", "place_angstrom": [1.97, 9.82, 11.91], "bonds_of_the_O_that_was_there_in_r2scan": "Si at 1.61, Si at 1.61 Å", "the_host_cells_atoms_by_number_of_bonds_in_r2scan": {"O": {"2": 72}, "Si": {"4": 36}}, "structure_before_relaxing_made_from_the_r2scan_host": {"lattice_angstrom": [[11.376, -0.183, 0.083], [-0.183, 11.779, 0.377], [0.083, 0.377, 11.96]], "positions_angstrom": {"O1": [2.3, 9.64, 4.19], "O2": [10.48, 2.21, 10.49], "O3": [1.3, 4.61, 3.98], "O4": [5.87, 3.27, 6.01], "O5": [4.55, 8.43, 3.78], "O6": [4.61, 11.02, 4.01], "O7": [11.03, 9.3, 10.87], "O8": [1.16, 7.24, 3.78], "O9": [1.61, 10.75, 9.49], "O10": [3.93, 6.27, 11.7], "O11": [4.97, 10.13, 6.44], "O12": [10.45, 5.49, 7.13], "O13": [9.49, 6.19, 12.12], "O14": [6.29, 6.56, 4.25], "O15": [8.74, 8.62, 4.32], "O16": [3.85, 6.69, 9.14], "O17": [0.23, 9.35, 2.57], "O18": [5.28, 1.68, 1.22], "O19": [6.49, 10.69, 10.13], "O20": [9.2, 9.83, 6.56], "O21": [8.81, 4.47, 2.39], "O22": [4.32, 10.02, 8.95], "O23": [0.41, 2.1, 4.07], "O24": [6.4, 5.69, 6.76], "O25": [2.71, 11.08, 7.15], "O26": [5.01, 6.68, 1.91], "O27": [6.47, 3.86, 8.61], "O28": [10.86, 10.85, 0.69], "O29": [0.01, 9.15, 5.22], "O30": [6.12, 5.9, 10.27], "O31": [1.33, 6.48, 8.06], "O32": [1.57, 1.25, 7.79], "O33": [4.58, 4.18, 1.63], "O34": [8.68, 10.7, 11.4], "O35": [2.53, 0.57, 12.23], "O36": [7.26, 2.81, 3.79], "O37": [0.4, 1.68, 1.44], "O38": [8.39, 0.94, 9.36], "O39": [8.34, 3.88, 6.79], "O40": [9.13, 7.06, 2.36], "O41": [0.98, 3.34, 6.29], "O42": [11.14, 4.56, 11.08], "O43": [3.51, 9.99, 1.9], "O44": [5.22, 8.38, 10.73], "O45": [10.27, 3.97, 5.01], "O46": [10.62, 11.44, 3.35], "O47": [2.98, 8.46, 7.41], "O48": [6.85, 8.41, 2.46], "O49": [8.49, 4.7, 10.19], "O50": [8.59, 6.02, 5.35], "O51": [1.84, 8.19, 9.87], "O52": [10.85, 8.11, 7.69], "O53": [10.34, 6.46, 9.56], "O54": [6.0, 0.86, 5.24], "O55": [10.48, 1.89, 7.87], "O56": [2.49, 5.82, 1.98], "O57": [6.36, 3.37, 11.1], "O58": [7.77, 2.43, 1.17], "O59": [2.82, 2.29, 1.79], "O60": [9.56, 1.97, 2.91], "O61": [0.11, 10.85, 7.28], "O62": [9.08, 9.69, 2.03], "O63": [10.58, 11.65, 9.97], "O64": [0.95, 3.55, 8.92], "O65": [7.04, 0.82, 11.59], "O66": [11.23, 5.51, 2.11], "O67": [4.67, 2.54, 3.69], "O68": [4.29, 10.86, 11.42], "O69": [7.08, 10.49, 5.05], "O70": [1.66, 2.88, 11.32], "O71": [7.17, 8.11, 6.27], "Si72": [8.43, 8.43, 2.76], "Si73": [10.99, 1.27, 2.9], "Si74": [2.52, 7.44, 8.6], "Si75": [9.83, 5.47, 10.72], "Si76": [10.29, 10.69, 11.25], "Si77": [1.83, 1.63, 0.7], "Si78": [5.08, 9.95, 10.34], "Si79": [6.75, 4.14, 7.05], "Si80": [5.96, 2.37, 4.67], "Si81": [9.43, 4.84, 6.08], "Si82": [3.73, 9.78, 3.46], "Si83": [5.6, 11.08, 5.29], "Si84": [8.33, 2.94, 2.59], "Si85": [7.11, 6.62, 5.65], "Si86": [11.09, 6.58, 8.14], "Si87": [2.96, 10.51, 0.49], "Si88": [1.41, 11.43, 8.04], "Si89": [4.35, 2.66, 2.11], "Si90": [10.75, 9.39, 6.72], "Si91": [0.4, 3.38, 10.44], "Si92": [3.75, 9.9, 7.46], "Si93": [4.8, 6.82, 10.46], "Si94": [0.4, 3.55, 4.8], "Si95": [1.25, 9.54, 10.5], "Si96": [0.92, 8.83, 3.95], "Si97": [9.98, 1.26, 9.28], "Si98": [6.57, 1.88, 0.26], "Si99": [9.66, 5.68, 1.75], "Si100": [1.19, 5.85, 2.94], "Si101": [0.66, 2.57, 7.66], "Si102": [8.03, 9.31, 5.59], "Si103": [5.67, 7.51, 3.1], "Si104": [7.53, 11.69, 10.82], "Si105": [10.56, 10.31, 2.19], "Si106": [3.94, 5.63, 1.33], "Si107": [6.88, 4.48, 10.05], "As108": [1.97, 9.82, 11.91]}}, "gap_in_hse06_ev": 7.56, "gap_in_r2scan_ev": 6.42, "levels": [{"charges": "+1/0", "above_valence_edge_in_hse06_ev": 3.05, "below_conduction_edge_in_hse06_ev": 4.51, "above_valence_edge_in_r2scan_ev": 2.1}, {"charges": "0/−1", "above_valence_edge_in_hse06_ev": 5.11, "below_conduction_edge_in_hse06_ev": 2.45, "above_valence_edge_in_r2scan_ev": 4.21}], "vertical_levels": [{"from_charge": "+1", "to_charge": "0", "above_valence_edge_in_hse06_ev": 5.23, "below_conduction_edge_in_hse06_ev": 2.33}, {"from_charge": "0", "to_charge": "+1", "above_valence_edge_in_hse06_ev": 1.47, "below_conduction_edge_in_hse06_ev": 6.1}, {"from_charge": "0", "to_charge": "−1", "above_valence_edge_in_hse06_ev": 6.14, "below_conduction_edge_in_hse06_ev": 1.42}, {"from_charge": "−1", "to_charge": "0", "above_valence_edge_in_hse06_ev": 4.12, "below_conduction_edge_in_hse06_ev": 3.44}], "u_by_charge_in_hse06_ev": {"0": 2.06}, "states_in_hse06": [{"charge": "+1", "unpaired_electrons": 0, "carriers": "on or beside the defect", "lowest_of_the_charges_tried_at_fermi_levels": "below 3.05 eV", "formation_energy_in_r2scan_ev": 4.44, "correction_included_in_hse06_ev": 0.56, "bonds_of_the_added_As": "O at 2.08, Si at 2.35, Si at 2.41 Å", "new_bonds_between_anions": ["O17–As108 at 2.07 Å"], "unpaired_electrons_tried_in_either_method": [0, 2], "starts": {"HSE06": 1, "r²SCAN": 12}, "largest_force_ev_per_angstrom": 0.053, "relaxed_positions_of_atoms_that_moved_over_0.15_angstrom": {"O1": [2.54, 9.24, 4.02], "O4": [5.81, 3.4, 5.96], "O5": [5.08, 8.91, 3.55], "O6": [4.38, 11.03, 4.77], "O7": [10.8, 9.26, 10.84], "O8": [0.99, 7.13, 3.56], "O9": [1.44, 10.73, 9.63], "O10": [4.05, 6.18, 11.83], "O11": [5.23, 10.27, 7.05], "O14": [6.31, 6.72, 4.3], "O15": [8.58, 8.68, 4.19], "O16": [3.81, 6.71, 9.31], "O17": [0.55, 9.42, 2.29], "O20": [9.34, 9.88, 6.35], "O22": [4.07, 9.95, 9.36], "O25": [2.8, 11.08, 7.39], "O26": [4.77, 6.79, 2.14], "O29": [0.1, 9.21, 4.96], "O33": [4.7, 4.21, 1.87], "O34": [8.58, 10.81, 11.47], "O35": [2.56, 0.72, 12.15], "O40": [9.43, 6.9, 2.49], "O43": [3.72, 10.87, 2.33], "O44": [5.28, 8.33, 10.92], "O47": [3.08, 8.48, 7.54], "O48": [7.07, 8.02, 2.12], "O52": [10.87, 7.99, 7.39], "O54": [6.1, 0.95, 5.51], "O56": [2.45, 5.6, 1.97], "O61": [0.26, 10.69, 7.21], "O62": [9.32, 9.43, 1.9], "O63": [10.41, 11.6, 9.86], "O65": [6.87, 0.86, 11.55], "O66": [11.25, 5.18, 1.98], "O67": [4.69, 2.36, 3.73], "O68": [4.36, 10.71, 11.79], "O69": [7.04, 10.54, 5.23], "O71": [7.32, 8.14, 6.34], "Si72": [8.57, 8.23, 2.66], "Si76": [10.15, 10.71, 11.17], "Si78": [5.08, 9.9, 10.58], "Si82": [3.92, 9.99, 3.66], "Si83": [5.65, 11.15, 5.76], "Si87": [3.12, 10.77, 0.85], "Si90": [10.85, 9.34, 6.53], "Si92": [3.83, 9.92, 7.78], "Si95": [1.04, 9.46, 10.54], "Si96": [1.06, 8.7, 3.8], "Si99": [9.7, 5.53, 1.7], "Si100": [1.14, 5.66, 2.86], "Si103": [5.81, 7.58, 3.03], "Si105": [10.64, 10.3, 2.04], "As108": [1.94, 9.18, 12.76]}}, {"charge": "0", "unpaired_electrons": 1, "carriers": "on or beside the defect", "lowest_of_the_charges_tried_at_fermi_levels": "above 3.05 eV and below 5.11 eV", "formation_energy_in_r2scan_ev": 6.55, "bonds_of_the_added_As": "Si at 2.29, Si at 2.30 Å", "atoms_with_most_spin": [{"atom": "As108", "spin": 0.77}], "unpaired_electrons_tried_in_either_method": [1], "starts": {"HSE06": 1, "r²SCAN": 12}, "largest_force_ev_per_angstrom": 0.025, "relaxed_positions_of_atoms_that_moved_over_0.15_angstrom": {"O1": [2.27, 9.72, 3.94], "O5": [4.59, 8.59, 3.87], "O6": [4.49, 11.1, 4.48], "O9": [1.6, 10.84, 9.67], "O11": [5.19, 10.3, 6.82], "O17": [0.05, 9.34, 2.6], "O22": [4.18, 9.85, 9.15], "O25": [2.75, 10.99, 7.29], "O26": [4.85, 6.71, 2.1], "O31": [1.41, 6.44, 7.87], "O43": [3.96, 10.52, 2.09], "O44": [5.28, 8.35, 10.87], "O47": [3.2, 8.39, 7.3], "O51": [1.64, 8.27, 9.49], "O52": [10.8, 7.99, 7.57], "O53": [10.48, 6.39, 9.52], "O54": [6.19, 0.95, 5.36], "O56": [2.43, 5.65, 1.98], "O61": [0.18, 10.72, 7.41], "Si82": [3.81, 9.97, 3.58], "Si83": [5.69, 11.16, 5.55], "Si87": [3.14, 10.59, 0.71], "Si92": [3.85, 9.86, 7.59], "As108": [2.09, 8.97, 12.5]}}, {"charge": "−1", "unpaired_electrons": 0, "lowest_of_the_charges_tried_at_fermi_levels": "above 5.11 eV", "formation_energy_in_r2scan_ev": 10.76, "correction_included_in_hse06_ev": 0.25, "bonds_of_the_added_As": "Si at 2.22, Si at 2.23 Å", "unpaired_electrons_tried_in_either_method": [0], "starts": {"HSE06": 1, "r²SCAN": 8}, "largest_force_ev_per_angstrom": 0.033, "relaxed_positions_of_atoms_that_moved_over_0.15_angstrom": {"O1": [2.24, 9.76, 3.92], "O5": [4.54, 8.6, 3.85], "O6": [4.48, 11.1, 4.48], "O9": [1.62, 10.86, 9.74], "O10": [4.08, 6.16, 11.8], "O11": [5.18, 10.3, 6.83], "O14": [6.25, 6.69, 4.39], "O16": [3.73, 6.78, 9.32], "O17": [-0.08, 9.34, 2.69], "O21": [8.72, 4.56, 2.33], "O22": [4.18, 9.83, 9.17], "O25": [2.73, 10.98, 7.33], "O26": [4.86, 6.67, 2.14], "O29": [0.18, 9.17, 5.28], "O31": [1.4, 6.44, 7.87], "O33": [4.63, 4.17, 1.79], "O40": [9.07, 7.14, 2.24], "O43": [3.95, 10.55, 2.07], "O44": [5.35, 8.36, 10.86], "O46": [10.48, 11.52, 3.33], "O47": [3.21, 8.38, 7.31], "O51": [1.53, 8.34, 9.4], "O52": [10.73, 7.97, 7.55], "O54": [6.2, 0.93, 5.36], "O56": [2.42, 5.63, 1.98], "O60": [9.63, 2.14, 2.85], "O61": [0.17, 10.69, 7.47], "O62": [8.89, 9.81, 2.06], "O68": [4.43, 10.96, 11.52], "O71": [7.3, 8.13, 6.39], "Si82": [3.78, 9.99, 3.54], "Si83": [5.67, 11.15, 5.55], "Si87": [3.13, 10.51, 0.65], "Si88": [1.44, 11.37, 8.22], "Si92": [3.84, 9.86, 7.62], "Si103": [5.59, 7.58, 3.21], "Si105": [10.4, 10.35, 2.2], "As108": [2.21, 8.9, 12.46]}}], "notes_on_the_results": {"warnings": ["HSE06 often shares a hole between two O in silica, as at five of our six sites of Al there, where spin resonance finds it on one."]}}